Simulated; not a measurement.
{"formula": "Ba2In5Ge3", "space_group": "P-4m2", "property": "orbital make-up of the electronic states", "method": {"name": "r²SCAN, with Löwdin's projections of the states", "program": "our DFT code", "known_error": "In our tests on 61 crystals, our DFT code and VASP agreed within 0.05 eV on a centre and 1 point on a share nine times in ten, but another choice of orbitals often changes a share by 10 to 60% of itself, and typically moves a centre by 0.1 eV, or by 0.3 for an early metal's d and 0.7 for a metal's p."}, "notes": ["Our DFT code projects the states on free atoms' orbitals, made orthogonal by Löwdin's method, and our own script averages over energy, so counts and shares are approximate.", "A shell's centre is the mean energy of the middle 80% of its filled states, over all its element's atoms, and its marks are the means around their 10% and 90% points. Its count includes its share of the bonds, so a formally empty shell has one too.", "Energies are from the Fermi level, and states are counted down to −17 eV. A shell may have gaps between its marks, so its centre is a mean and needn't be a level. Weight in a distant band can pull a mark far out, and the centre too.", "Densities of states are of both spins, and are converged to about 5%, except beside narrow peaks and in dips. Those at the Fermi level are averaged over about 0.1 eV, so beside a steep edge they take in its tail.", "The rest of the states lies in shells that aren't named, such as most elements' outer s, or in no orbital, as between the atoms. Most metals' empty p shells aren't projected on, so their neighbours' counts and shares take in part of that weight.", "The empty d shell of Ba is projected on for the shares, and not for the counts.", "The d shell of Ba is wide enough to take in part of the neighbours' states, so its weight at the Fermi level can be too high.", "These states are calculated without spin–orbit coupling, which would split Ba 5p and In 5p."], "structure": {"cell": {"a": 5.077, "c": 10.798}, "sites": [["Ba", "2g", 0, 0.5, 0.2612], ["In", "1a", 0, 0, 0], ["In", "1b", 0.5, 0.5, 0], ["In", "1c", 0.5, 0.5, 0.5], ["In", "2g", 0, 0.5, 0.8565], ["Ge", "1d", 0, 0, 0.5], ["Ge", "2g", 0, 0.5, 0.6038]], "relaxed_in": "r²SCAN", "starting_structure": "a calculated one from the Alexandria database"}, "values": {"filled_shells": {"Ba 5p": {"electrons_per_atom": 6.0, "centre_eV": -14.41, "lower_mark_eV": -14.5, "upper_mark_eV": -14.0}, "In 5s": {"electrons_per_atom": 1.2, "centre_eV": -5.77, "lower_mark_eV": -9.0, "upper_mark_eV": -1.9}, "In 5p": {"electrons_per_atom": 2.2, "centre_eV": -3.26, "lower_mark_eV": -8.9, "upper_mark_eV": -0.8}, "Ge 4s": {"electrons_per_atom": 1.5, "centre_eV": -8.45, "lower_mark_eV": -10.9, "upper_mark_eV": -3.3}, "Ge 4p": {"electrons_per_atom": 2.9, "centre_eV": -3.2, "lower_mark_eV": -7.9, "upper_mark_eV": -0.9}}, "states_at_the_fermi_level_per_eV_per_atom": 0.32, "mean_states_per_eV_per_atom_in_ranges_from_the_fermi_level": {"−1.5 to 0 eV": 0.35, "−0.3 to 0 eV": 0.28, "0 to 0.3 eV": 0.36, "0 to 1.5 eV": 0.47}, "shares_at_the_fermi_level_percent": {"In 5p": 39, "Ge 4p": 23, "Ba 5d": 17, "In 5s": 12, "Ge 4s": 5, "the rest": 5}, "states_at_the_fermi_level_per_eV_per_atom_of_its_element": {"Ba 5d": 0.27, "In 5s": 0.075, "In 5p": 0.25, "Ge 4s": 0.055, "Ge 4p": 0.24}}, "ground_state": {"method": "r²SCAN", "program": "our DFT code", "energy_above_hull_meV_per_atom": 67, "magnetic_order": "none"}, "notes_on_the_results": {"notes": ["Within 1.5 eV of the Fermi level the density of states, per eV and atom and averaged over about 0.1 eV, is highest (0.66) at +0.90 eV. Within 1.5 eV of the Fermi level it is lowest (0.25) at −0.50 eV."]}, "run_times": {"this_property": ["Our DFT code, r²SCAN single point with density of states, 2 runs (10 atoms, 196 k-points, 1,014-point k-mesh for the density of states): 31 to 39 s each on 16 vCPUs (AMD EPYC).", "Of these, the runs added for the analysis of the shells (methods run: r²SCAN) used 10 vCPU-minutes.", "Of these, the runs added for the analysis of the Fermi level (methods run: r²SCAN) used 8.3 vCPU-minutes.", "A calculation may also rest on runs that weren't added for it."]}}